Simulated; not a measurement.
{"formula": "Zr2Ru3Sb2", "space_group": "R3m", "property": "Bader charges", "method": {"name": "r²SCAN, with Bader's analysis of the density", "program": "our DFT code", "known_error": "In our tests on over 100 crystals, our DFT code's and VASP's mean charges of an element differed by 0.01 e in the median, and by about 0.3 e at most, in perchlorates, where our DFT code's match a calculation with all the electrons."}, "notes": ["Sites are numbered by element in the order of the structure's list, and are given only where an element's atoms differ by 0.05 e or more.", "A Bader charge is not an oxidation state: in a salt it's usually smaller, and in an alloy it also counts how the atoms share the space.", "Our own script averages the atoms' charges, and gives any maximum of the density on a bond between two like atoms of a non-metal or metalloid to those atoms.", "The values leave out spin–orbit coupling."], "caution": "The crystal's structure or ground state is in some doubt; see the notes after the results.", "values": {"mean_charges_e": {"Zr": 1.59, "Ru": -0.97, "Sb": -0.14}, "charges_of_unlike_sites_e": {"Ru1": -1.1, "Ru2": -1.09, "Ru3": -0.71, "Sb1": 0.03, "Sb2": -0.31}, "mean_basin_volumes_Å3": {"Zr": 13.7, "Ru": 19.1, "Sb": 22.0}}, "structure": {"cell": {"a": 4.504, "c": 21.958}, "sites": [["Zr", "3a", 0, 0, 0], ["Zr", "3a", 0, 0, 0.4922], ["Ru", "3a", 0, 0, 0.1245], ["Ru", "3a", 0, 0, 0.6185], ["Ru", "3a", 0, 0, 0.8729], ["Sb", "3a", 0, 0, 0.2511], ["Sb", "3a", 0, 0, 0.7433]], "relaxed_in": "r²SCAN", "starting_structure": "a calculated one from the Open Quantum Materials Database"}, "ground_state": {"method": "r²SCAN", "program": "our DFT code", "energy_above_hull_meV_per_atom": 0, "magnetic_order": "none"}, "notes_on_the_results": {"notes": ["The remaining notes are on the crystal's structure and ground state.", "Without spin–orbit coupling, a narrow gap in r²SCAN of a compound of Sb, Te, Hg or Tl can be too wide as well as too narrow."]}, "run_times": {"this_property": ["Our DFT code, r²SCAN single point with Bader charges (7 atoms, 320 k-points): 18 s on 4 vCPUs (AMD EPYC)."]}}